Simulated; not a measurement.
{"formula": "BaCrSe2", "space_group": "P4/nmm", "property": "plasma frequency and Fermi velocity", "method": {"name": "r²SCAN+rVV10", "program": "The DFT code and BoltzTraP2 26.3.1", "known_error": "In our tests on 28 metals, its plasma frequencies missed the measured ones by 13% in the median and were mostly too high, most of all in the magnets Fe and FeSn, at 1.7 and 2.6 times the measured."}, "notes": ["BoltzTraP2 interpolated the bands from 16380 irreducible k-points. The sums over the Fermi surface are at 300 K, without spin–orbit coupling. The plasma frequency is Drude's, unscreened. All electrons are taken to have one mean free path λ, which isn't calculated. Correlations that make electrons heavier are left out.", "These are the figures of the magnetic order that is given, and can change much with that order.", "The remaining notes are on the crystal's structure and ground state.", "r²SCAN+rVV10 can give a metal moments that are too large, or that the real one lacks, and can choose the wrong order.", "r²SCAN puts the magnetic metals Cr, Fe and Co too low in energy beside many of their compounds, so this crystal's energy above the hull may be too high."], "caution": "Some of these results are doubtful; see the notes after them.", "values": {"plasma_frequency_eV": 0.41, "rms_fermi_velocity_1e5_m_per_s": 2.33, "resistivity_times_mean_free_path_1e-16_ohm_m2": 728, "lowest_plasma_frequency_eV": 0.02, "highest_plasma_frequency_eV": 0.5, "resistivity_times_mean_free_path_along_best_axis_1e-16_ohm_m2": 486, "resistivity_times_mean_free_path_along_worst_axis_1e-16_ohm_m2": null}, "structure": {"origin_choice": 2, "cell": {"a": 4.8, "c": 9.439}, "sites": [["Ba", "2c", 0.25, 0.25, 0.3066], ["Cr", "2c", 0.25, 0.25, 0.912], ["Se", "2a", 0.75, 0.25, 0], ["Se", "2c", 0.25, 0.25, 0.6458]], "relaxed_in": "r²SCAN+rVV10", "starting_structure": "a calculated one from the Open Quantum Materials Database"}, "ground_state": {"method": "r²SCAN+rVV10", "program": "dft", "energy_above_hull_meV_per_atom": 35, "magnetic_order": "antiferromagnetic"}, "notes_on_the_results": {"notes": ["The plasma frequency is 0.50 eV in the ab plane and 0.02 along c, with a root mean square of 0.41. On their own k-mesh, these sums have 0.032 states per eV and atom at the Fermi level.", "The resistivity times λ is 486 × 10⁻¹⁶ Ω m² in the ab plane and over 100000 along c, with a harmonic mean of 728. A product of over 999 isn't given as a value, since it is only rough, and the k-mesh's noise can make it far too low.", "A plasma frequency under 0.2 eV may be mostly the k-mesh's noise.", "In this method it has few carriers, whose number rests on a slight overlap of the bands, so these figures are only rough.", "The remaining notes are on the crystal's structure and ground state.", "The ground state's bands, in r²SCAN+rVV10, touch or overlap only slightly, and that functional can close a real gap."]}, "run_times": {"this_property": ["r²SCAN+rVV10 single point with band energies, 53 runs (16 atoms, 98 k-points, spin-polarised): from 19 s (bands at 30 k-points) to 2.4 min (bands at 320 k-points) on 16 vCPUs (AMD EPYC), summing to 91 min.", "BoltzTraP2, band interpolation and Boltzmann transport, 6 runs (16 atoms, 10 bands): from 3 s (30 irreducible k-points) to 45 s (2,240 irreducible k-points) on 4 vCPUs (AMD EPYC), summing to 65 s.", "BoltzTraP2, band interpolation and Boltzmann transport, 2 runs (16 atoms, 10 bands): 3.8 min (6,090 irreducible k-points) and 28 min (16,380 irreducible k-points) on 32 vCPUs.", "Together these used 41 vCPU-hours."]}}